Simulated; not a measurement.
{"formula": "NaAg2OsBr8", "space_group": "P2/m", "property": "relaxed structure and formation energy", "method": {"name": "r²SCAN+rVV10", "program": "dft", "known_error": "On layered crystals in our tests, it missed measured formation enthalpies by 0.08 eV per atom and volumes by 1.9% on average. Its competing phases and elements may have used any of our builds. Put on one zero, their energies agreed within 0.13 meV per atom in nine of ten, but about one magnetic run in fifty ended in another state."}, "notes": ["The values with spin–orbit coupling rest on a further run, with no atom moved and the spins started along c. All the others leave it out.", "The hull is built from a list of measured and predicted phases of these elements, in the same method. Most of those were relaxed by a learned potential and then loosely by DFT, which in a few left the potential's cell as it was.", "In our tests the cohesive energies of 22 transition metals missed by 0.4 eV per atom on average, and a compound carries its elements' errors in proportion.", "A label such as Br1 counts that element's sites, in the structure's order.", "The formation energy is relative to bcc Na, fcc Ag, hcp Os and solid Br₂.", "Our list of phases has no other structure of this formula, so none was compared.", "Without a U, r²SCAN+rVV10 can turn an insulating oxide or halide with moments into a metal.", "The magnetic orders were compared without spin–orbit coupling, which is strong on Os, and can change which is lowest.", "r²SCAN+rVV10 can give a metal moments that are too large, or that the real one lacks, and can choose the wrong order."], "caution": "Some of these results are doubtful; see the notes after them.", "values": {"formation_energy_eV_per_atom": -0.534, "energy_above_hull_meV_per_atom": 19, "cohesive_energy_eV_per_atom": 2.86, "band_gap_eV": 0.0, "states_at_fermi_level_per_eV_per_atom": 0.29, "unenhanced_sommerfeld_coefficient_mJ_per_K2_per_mol_of_atoms": 0.7, "density_g_per_cm3": 5.43, "volume_Å3_per_atom": 27.24, "magnetic_order": "antiferromagnetic", "kind_of_order_is_decided_in_this_method": true, "net_moment_μB_per_formula_unit": 0.0, "formation_energy_with_spin_orbit_eV_per_atom": -0.537, "band_gap_with_spin_orbit_eV": 0.0, "states_at_fermi_level_with_spin_orbit_per_eV_per_atom": 0.36, "dimensions_of_bonding": 2, "is_polar": false, "nearest_neighbours_Å": {"Os–Br": 2.48, "Ag–Br": 2.67, "Na–Br": 2.87}, "neighbours": {"Na": "6 Br (2 at 2.87 and 4 at 2.92 Å) [NaBr₆ octahedron, angles 75 to 105°]", "Ag": "6 Br (2 at 2.67, 2 at 2.84 and 2 at 2.96 Å) [AgBr₆ octahedron, uneven bonds, angles 74 to 97°]", "Os": "6 Br at 2.48 Å [OsBr₆ octahedron]", "Br1": "2 Ag at 2.67 Å and 1 Na at 2.87 Å", "Br2": "1 Os at 2.48 Å and 2 Ag at 2.84 Å", "Br3": "1 Os at 2.48 Å, 1 Na at 2.92 Å and 1 Ag at 2.96 Å"}, "shortest_distances_of_other_pairs_Å": {"Ag–Ag": 3.73, "Na–Ag": 3.9}, "lowest_mixture_of_other_formulas": [{"formula": "Ag5Br6", "space_group": "C2/m", "share_of_atoms": 0.367, "formation_energy_eV_per_atom": -0.418, "structure_is_from": "Alexandria"}, {"formula": "OsBr5", "space_group": "P-1", "share_of_atoms": 0.3, "formation_energy_eV_per_atom": -0.213, "structure_is_from": "OQMD"}, {"formula": "NaBr", "space_group": "Fm-3m", "share_of_atoms": 0.167, "formation_energy_eV_per_atom": -1.8, "structure_is_from": "the Materials Project"}, {"formula": "OsBr4", "space_group": "Cmmm", "share_of_atoms": 0.167, "formation_energy_eV_per_atom": -0.218, "structure_is_by_analogy": true}], "energy_above_that_mixture_meV_per_atom": 19}, "structure": {"cell": {"a": 6.397, "b": 8.073, "c": 6.847, "beta": 112.41}, "sites": [["Na", "1a", 0, 0, 0], ["Ag", "2k", 0, 0.2309, 0.5], ["Os", "1b", 0, 0.5, 0], ["Br", "2m", 0.2704, 0, 0.7485], ["Br", "2n", 0.2163, 0.5, 0.7668], ["Br", "4o", 0.2585, 0.2866, 0.2271]], "relaxed_in": "r²SCAN+rVV10", "before_relaxation": {"source": "a calculated one from the Alexandria database", "space_group": "P2/m", "cell": {"a": 6.905, "b": 8.235, "c": 7.05, "beta": 113.34}, "sites": [["Na", "1a", 0, 0, 0], ["Ag", "2k", 0, 0.2309, 0.5], ["Os", "1b", 0, 0.5, 0], ["Br", "2m", 0.2505, 0, 0.7496], ["Br", "2n", 0.1979, 0.5, 0.77], ["Br", "4o", 0.2425, 0.2891, 0.2254]]}}, "notes_on_the_results": {"notes": ["DFT reaches this structure both by itself and after a learned potential has taken the relaxation's first steps. No distortion of lower symmetry was looked for, except any that an order of spins or orbitals brings, so the crystal may be unstable against one.", "The states at the Fermi level are averaged over about 0.1 eV. Its bands overlap so little that this average may be what gives it most of them, so they and the Sommerfeld coefficient are only rough.", "Through its 6 Br, Na shares edges with 4 Ag and 2 Os. Through its 6 Br, Ag shares edges with 2 Na, 2 Ag and 2 Os. Through its 6 Br, Os shares edges with 2 Na and 4 Ag.", "The strongest bonds, judged by their lengths, form layers, and the shortest contact between those is Br–Br at 3.57 Å.", "It has no gap, as the valence and conduction bands overlap, by at least 0.11 eV.", "With spin–orbit coupling it has no gap, as the valence and conduction bands overlap by at least 0.09 eV. Without it there is none, as they overlap by at least 0.11 eV. The two overlaps come from different k-points, so a change in them needn't all be the coupling's."]}, "run_times": {"relaxation_and_ground_state": ["The learned potential PET-MAD, first guess at the structure, which DFT may not use (12 atoms): 19 s on 4 vCPUs (AMD EPYC).", "r²SCAN+rVV10 single point, 3 runs (12 atoms): from 16 s (90 k-points, light settings) to 19 s (36 k-points, spin-polarised) on 4 vCPUs (Intel Xeon), summing to 52 s.", "r²SCAN+rVV10 single point, 23 runs (spin-polarised, light settings): from 6 s (12 atoms, 90 k-points) to 42 s (24 atoms, 48 k-points) on 16 vCPUs, summing to 5.3 min.", "r²SCAN+rVV10 relaxation, 6 runs (spin-polarised): from 15 s (12 atoms, 48 k-points, 5 steps) to 2.6 min (24 atoms, 144 k-points, 4 steps) on 16 vCPUs, summing to 4.5 min.", "r²SCAN+rVV10 single point with band energies, 3 runs (24 atoms, 144 k-points, spin-polarised): from 36 s (bands at 15 k-points) to 1.8 min (bands at 28 k-points) on 16 vCPUs, summing to 3.5 min.", "r²SCAN+rVV10 single point with density of states (24 atoms, 30 k-points, 240-point k-mesh for the density of states, spin-polarised): 29 s on 16 vCPUs (AMD EPYC).", "r²SCAN+rVV10+SOC single point with density of states (24 atoms, 30 k-points, 240-point k-mesh for the density of states): 2.1 min on 16 vCPUs (AMD EPYC).", "r²SCAN+rVV10+SOC single point with band energies (24 atoms, 30 k-points, bands at 12 k-points): 37 s on 16 vCPUs (AMD EPYC).", "Together these used 4.5 vCPU-hours."]}}